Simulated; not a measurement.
{"material": "amorphous B₀.₈Ga₀.₂O₁.₅ on GaN", "family": "amorphous insulators on GaN and silicon carbide", "design": {"channel": "GaN", "host": "B", "guest": "Ga", "share": 0.2, "nitrogen": 0}, "what": "one periodic stack of amorphous B₀.₈Ga₀.₂O₁.₅ and GaN(0001), with two interfaces", "formula": "Ga131B43H18N120O90", "method": "Quenched from the melt with the learned potential PET-MAD, and partly relaxed in r²SCAN with the channel's inner planes held. The barriers use this stack's line-up, HSE06 edges for the channel, and dielectric-dependent PBE0 edges for the vibrating glass. The channel is two mirrored halves, whose backs are capped with hydrogen and face each other across a gap.", "check_against_measurements": {"summary": "Barriers for holes were compared with 18 photoemission values from three groups, mostly of simple oxides on GaN. A change of insulator within one group's values was 0.63 eV off, against 1.03 eV for predicting no change, but among the metal oxides alone it was hardly better than predicting no change. Barriers for electrons failed the same check (1.6 eV off, no better than no change), and oxynitrides, the interface's own dipole and the other properties are unchecked.", "properties": {"barrier for holes": {"bar": "missed, with an error in a change of 0.63 eV, where 0.5 was allowed and predicting no change gives 1.03", "least_change_taken_as_resolved": "0.65 eV"}}, "failed": {"barrier for electrons": "an error in a change of 1.63 eV, against a bar of 0.50 and 1.60 for predicting no change"}}, "known_limit": "Against 12 measured cases on GaN and SiC, ten of this method's conduction edges were within about 0.8 eV, as often high as low. MgO's was about 3 eV too low, and that of an oxide of Al and Ti 1.5 eV too high. So a change in the barrier for electrons between insulators was no better than predicting none.", "caveats": ["By our own rule, a cell is partly crystallised if its cations' strongest Bragg peak is over half a perfect crystal's. Glassy ones have 0.15 to 0.4 of it, and some lie between.", "The hybrid's gaps of these glasses can miss those of real films by about 2 eV either way. Silica's is 9.9 eV against a measured 8.9 (Afanas'ev and Stesmans, 2000), and MgO's barriers on GaN are 2.3 eV for holes and 0.1 for electrons, against a measured 1.2 and 2.8 (Supardan and colleagues, 2019)."], "quench_ps": 14.1, "partly_crystallised": false, "strongest_bragg_peak_of_the_cations": 0.137, "barriers_ev": {"electrons": 3.579, "holes": 1.786}, "r2scan_gap_at_one_k_point_ev": 1.906, "largest_force_left_ev_angstrom": 0.091, "structure_from_learned_potential": {"lattice_angstrom": [[9.567, 5.524, 0.0], [-9.567, 5.524, 0.0], [0.0, 0.0, 48.533]], "sites_fractional": [["Ga", 0.9967, 0.5113, 0.5765], ["Ga", 0.1681, 0.8307, 0.5775], ["Ga", 0.9838, 0.9834, 0.5775], ["Ga", 0.1665, 0.3328, 0.5776], ["Ga", 0.333, 0.6659, 0.5745], ["Ga", 0.3333, 0.167, 0.5785], ["Ga", 0.5035, 0.5047, 0.5812], ["Ga", 0.6616, 0.8329, 0.5742], ["Ga", 0.5025, 0.0001, 0.577], ["Ga", 0.6766, 0.3458, 0.5808], ["Ga", 0.83, 0.6657, 0.5809], ["Ga", 0.8286, 0.1838, 0.5793], ["N", 0.1687, 0.6683, 0.5637], ["N", 0.3336, 0.999, 0.5661], ["N", 0.1586, 0.1589, 0.5666], ["N", 0.3327, 0.4954, 0.5646], ["N", 0.4977, 0.8348, 0.5623], ["N", 0.4996, 0.3355, 0.5671], ["N", 0.6649, 0.6679, 0.565], ["N", 0.8278, 0.0085, 0.5659], ["N", 0.6606, 0.1696, 0.5641], ["N", 0.8315, 0.5035, 0.5628], ["N", 0.0037, 0.8283, 0.564], ["N", 0.0022, 0.3408, 0.5668], ["Ga", 0.1665, 0.667, 0.5238], ["Ga", 0.3334, 0.9996, 0.525], ["Ga", 0.1658, 0.1651, 0.5252], ["Ga", 0.3342, 0.4989, 0.5245], ["Ga", 0.4998, 0.8341, 0.5232], ["Ga", 0.5014, 0.3345, 0.526], ["Ga", 0.6666, 0.6652, 0.5249], ["Ga", 0.8328, 0.002, 0.5248], ["Ga", 0.6661, 0.1678, 0.5246], ["Ga", 0.832, 0.5001, 0.5241], ["Ga", 0.9999, 0.8312, 0.5245], ["Ga", 0.0001, 0.3344, 0.5251], ["N", 0.0, 0.5, 0.5114], ["N", 0.1667, 0.8333, 0.5114], ["N", 0.0, 0.0, 0.5114], ["N", 0.1667, 0.3333, 0.5114], ["N", 0.3333, 0.6667, 0.5114], ["N", 0.3333, 0.1667, 0.5114], ["N", 0.5, 0.5, 0.5114], ["N", 0.6667, 0.8333, 0.5114], ["N", 0.5, 0.0, 0.5114], ["N", 0.6667, 0.3333, 0.5114], ["N", 0.8333, 0.6667, 0.5114], ["N", 0.8333, 0.1667, 0.5114], ["Ga", 0.0, 0.5, 0.4711], ["Ga", 0.1667, 0.8333, 0.4711], ["Ga", 0.0, 0.0, 0.4711], ["Ga", 0.1667, 0.3333, 0.4711], ["Ga", 0.3333, 0.6667, 0.4711], ["Ga", 0.3333, 0.1667, 0.4711], ["Ga", 0.5, 0.5, 0.4711], ["Ga", 0.6667, 0.8333, 0.4711], ["Ga", 0.5, 0.0, 0.4711], ["Ga", 0.6667, 0.3333, 0.4711], ["Ga", 0.8333, 0.6667, 0.4711], ["Ga", 0.8333, 0.1667, 0.4711], ["N", 0.1667, 0.6667, 0.4579], ["N", 0.3333, 1.0, 0.4579], ["N", 0.1667, 0.1667, 0.4579], ["N", 0.3333, 0.5, 0.4579], ["N", 0.5, 0.8333, 0.4579], ["N", 0.5, 0.3333, 0.4579], ["N", 0.6667, 0.6667, 0.4579], ["N", 0.8333, 1.0, 0.4579], ["N", 0.6667, 0.1667, 0.4579], ["N", 0.8333, 0.5, 0.4579], ["N", 0.0, 0.8333, 0.4579], ["N", 1.0, 0.3333, 0.4579], ["Ga", 0.1667, 0.6667, 0.4176], ["Ga", 0.3333, 1.0, 0.4176], ["Ga", 0.1667, 0.1667, 0.4176], ["Ga", 0.3333, 0.5, 0.4176], ["Ga", 0.5, 0.8333, 0.4176], ["Ga", 0.5, 0.3333, 0.4176], ["Ga", 0.6667, 0.6667, 0.4176], ["Ga", 0.8333, 1.0, 0.4176], ["Ga", 0.6667, 0.1667, 0.4176], ["Ga", 0.8333, 0.5, 0.4176], ["Ga", 0.0, 0.8333, 0.4176], ["Ga", 1.0, 0.3333, 0.4176], ["N", 0.0, 0.5, 0.4044], ["N", 0.1667, 0.8333, 0.4044], ["N", 0.0, 0.0, 0.4044], ["N", 0.1667, 0.3333, 0.4044], ["N", 0.3333, 0.6667, 0.4044], ["N", 0.3333, 0.1667, 0.4044], ["N", 0.5, 0.5, 0.4044], ["N", 0.6667, 0.8333, 0.4044], ["N", 0.5, 0.0, 0.4044], ["N", 0.6667, 0.3333, 0.4044], ["N", 0.8333, 0.6667, 0.4044], ["N", 0.8333, 0.1667, 0.4044], ["Ga", 0.0, 0.5, 0.3641], ["Ga", 0.1667, 0.8333, 0.3641], ["Ga", 0.0, 0.0, 0.3641], ["Ga", 0.1667, 0.3333, 0.3641], ["Ga", 0.3333, 0.6667, 0.3641], ["Ga", 0.3333, 0.1667, 0.3641], ["Ga", 0.5, 0.5, 0.3641], ["Ga", 0.6667, 0.8333, 0.3641], ["Ga", 0.5, 0.0, 0.3641], ["Ga", 0.6667, 0.3333, 0.3641], ["Ga", 0.8333, 0.6667, 0.3641], ["Ga", 0.8333, 0.1667, 0.3641], ["N", 0.1667, 0.6667, 0.3509], ["N", 0.3333, 1.0, 0.3509], ["N", 0.1667, 0.1667, 0.3509], ["N", 0.3333, 0.5, 0.3509], ["N", 0.5, 0.8333, 0.3509], ["N", 0.5, 0.3333, 0.3509], ["N", 0.6667, 0.6667, 0.3509], ["N", 0.8333, 1.0, 0.3509], ["N", 0.6667, 0.1667, 0.3509], ["N", 0.8333, 0.5, 0.3509], ["N", 0.0, 0.8333, 0.3509], ["N", 1.0, 0.3333, 0.3509], ["H", 0.3333, 1.0, 0.3299], ["H", 0.1667, 0.1667, 0.3299], ["H", 0.3333, 0.5, 0.3299], ["H", 0.5, 0.8333, 0.3299], ["H", 0.6667, 0.6667, 0.3299], ["H", 0.6667, 0.1667, 0.3299], ["H", 0.8333, 0.5, 0.3299], ["H", 0.0, 0.8333, 0.3299], ["H", 1.0, 0.3333, 0.3299], ["Ga", 0.9963, 0.4958, 0.9979], ["Ga", 0.1593, 0.8407, 0.9963], ["Ga", 0.0046, 0.9953, 0.9992], ["Ga", 0.1686, 0.3362, 0.9993], ["Ga", 0.3324, 0.6718, 0.0009], ["Ga", 0.3357, 0.1715, 0.0048], ["Ga", 0.5059, 0.5072, 0.9998], ["Ga", 0.6638, 0.8338, 0.0004], ["Ga", 0.5004, 0.0044, 0.0024], ["Ga", 0.653, 0.3209, 0.9992], ["Ga", 0.8274, 0.6658, 0.003], ["Ga", 0.8356, 0.1734, 0.9985], ["N", 0.1616, 0.6675, 0.0113], ["N", 0.3296, 0.0009, 0.0129], ["N", 0.1661, 0.1677, 0.0132], ["N", 0.3368, 0.5063, 0.012], ["N", 0.498, 0.8371, 0.0141], ["N", 0.4985, 0.3387, 0.0144], ["N", 0.6645, 0.6715, 0.0154], ["N", 0.8365, 0.0029, 0.0104], ["N", 0.6668, 0.1653, 0.0142], ["N", 0.824, 0.4918, 0.0112], ["N", 0.9966, 0.8266, 0.0151], ["N", 0.003, 0.3343, 0.0132], ["Ga", 0.1651, 0.6666, 0.0523], ["Ga", 0.3318, 0.9985, 0.0538], ["Ga", 0.1655, 0.1668, 0.0537], ["Ga", 0.3341, 0.501, 0.053], ["Ga", 0.4999, 0.8334, 0.054], ["Ga", 0.5011, 0.3352, 0.0543], ["Ga", 0.6662, 0.6673, 0.0544], ["Ga", 0.8342, 0.0007, 0.0523], ["Ga", 0.6675, 0.1669, 0.0539], ["Ga", 0.8324, 0.4983, 0.0527], ["Ga", 0.0005, 0.8326, 0.0541], ["Ga", 0.0006, 0.3337, 0.0531], ["N", 0.0, 0.5, 0.0667], ["N", 0.1667, 0.8333, 0.0667], ["N", 0.0, 0.0, 0.0667], ["N", 0.1667, 0.3333, 0.0667], ["N", 0.3333, 0.6667, 0.0667], ["N", 0.3333, 0.1667, 0.0667], ["N", 0.5, 0.5, 0.0667], ["N", 0.6667, 0.8333, 0.0667], ["N", 0.5, 0.0, 0.0667], ["N", 0.6667, 0.3333, 0.0667], ["N", 0.8333, 0.6667, 0.0667], ["N", 0.8333, 0.1667, 0.0667], ["Ga", 0.0, 0.5, 0.107], ["Ga", 0.1667, 0.8333, 0.107], ["Ga", 0.0, 0.0, 0.107], ["Ga", 0.1667, 0.3333, 0.107], ["Ga", 0.3333, 0.6667, 0.107], ["Ga", 0.3333, 0.1667, 0.107], ["Ga", 0.5, 0.5, 0.107], ["Ga", 0.6667, 0.8333, 0.107], ["Ga", 0.5, 0.0, 0.107], ["Ga", 0.6667, 0.3333, 0.107], ["Ga", 0.8333, 0.6667, 0.107], ["Ga", 0.8333, 0.1667, 0.107], ["N", 0.1667, 0.6667, 0.1202], ["N", 0.3333, 1.0, 0.1202], ["N", 0.1667, 0.1667, 0.1202], ["N", 0.3333, 0.5, 0.1202], ["N", 0.5, 0.8333, 0.1202], ["N", 0.5, 0.3333, 0.1202], ["N", 0.6667, 0.6667, 0.1202], ["N", 0.8333, 1.0, 0.1202], ["N", 0.6667, 0.1667, 0.1202], ["N", 0.8333, 0.5, 0.1202], ["N", 0.0, 0.8333, 0.1202], ["N", 1.0, 0.3333, 0.1202], ["Ga", 0.1667, 0.6667, 0.1605], ["Ga", 0.3333, 1.0, 0.1605], ["Ga", 0.1667, 0.1667, 0.1605], ["Ga", 0.3333, 0.5, 0.1605], ["Ga", 0.5, 0.8333, 0.1605], ["Ga", 0.5, 0.3333, 0.1605], ["Ga", 0.6667, 0.6667, 0.1605], ["Ga", 0.8333, 1.0, 0.1605], ["Ga", 0.6667, 0.1667, 0.1605], ["Ga", 0.8333, 0.5, 0.1605], ["Ga", 0.0, 0.8333, 0.1605], ["Ga", 1.0, 0.3333, 0.1605], ["N", 0.0, 0.5, 0.1737], ["N", 0.1667, 0.8333, 0.1737], ["N", 0.0, 0.0, 0.1737], ["N", 0.1667, 0.3333, 0.1737], ["N", 0.3333, 0.6667, 0.1737], ["N", 0.3333, 0.1667, 0.1737], ["N", 0.5, 0.5, 0.1737], ["N", 0.6667, 0.8333, 0.1737], ["N", 0.5, 0.0, 0.1737], ["N", 0.6667, 0.3333, 0.1737], ["N", 0.8333, 0.6667, 0.1737], ["N", 0.8333, 0.1667, 0.1737], ["Ga", 0.0, 0.5, 0.2141], ["Ga", 0.1667, 0.8333, 0.2141], ["Ga", 0.0, 0.0, 0.2141], ["Ga", 0.1667, 0.3333, 0.2141], ["Ga", 0.3333, 0.6667, 0.2141], ["Ga", 0.3333, 0.1667, 0.2141], ["Ga", 0.5, 0.5, 0.2141], ["Ga", 0.6667, 0.8333, 0.2141], ["Ga", 0.5, 0.0, 0.2141], ["Ga", 0.6667, 0.3333, 0.2141], ["Ga", 0.8333, 0.6667, 0.2141], ["Ga", 0.8333, 0.1667, 0.2141], ["N", 0.1667, 0.6667, 0.2272], ["N", 0.3333, 1.0, 0.2272], ["N", 0.1667, 0.1667, 0.2272], ["N", 0.3333, 0.5, 0.2272], ["N", 0.5, 0.8333, 0.2272], ["N", 0.5, 0.3333, 0.2272], ["N", 0.6667, 0.6667, 0.2272], ["N", 0.8333, 1.0, 0.2272], ["N", 0.6667, 0.1667, 0.2272], ["N", 0.8333, 0.5, 0.2272], ["N", 0.0, 0.8333, 0.2272], ["N", 1.0, 0.3333, 0.2272], ["H", 0.3333, 1.0, 0.2483], ["H", 0.1667, 0.1667, 0.2483], ["H", 0.3333, 0.5, 0.2483], ["H", 0.5, 0.8333, 0.2483], ["H", 0.6667, 0.6667, 0.2483], ["H", 0.6667, 0.1667, 0.2483], ["H", 0.8333, 0.5, 0.2483], ["H", 0.0, 0.8333, 0.2483], ["H", 1.0, 0.3333, 0.2483], ["O", 0.5363, 0.2201, 0.8766], ["O", 0.7386, 0.6277, 0.6488], ["Ga", 0.9502, 0.8452, 0.942], ["O", 0.5027, 0.4921, 0.7464], ["O", 0.7851, 0.2957, 0.6083], ["O", 0.0379, 0.6597, 0.6563], ["B", 0.0596, 0.682, 0.6293], ["B", 0.7471, 0.0593, 0.6708], ["B", 0.817, 0.7201, 0.7773], ["O", 0.4045, 0.4997, 0.9108], ["O", 0.1834, 0.0442, 0.8162], ["O", 0.6718, 0.1114, 0.6798], ["O", 0.4018, 0.6937, 0.7367], ["B", 0.5851, 0.326, 0.7141], ["Ga", 0.0424, 0.9866, 0.7921], ["O", 0.8769, 0.9368, 0.9243], ["O", 0.3469, 0.1613, 0.6159], ["B", 0.9635, 0.0695, 0.917], ["O", 0.563, 0.5189, 0.9642], ["B", 0.9695, 0.0008, 0.7378], ["O", 0.9791, 0.6097, 0.8614], ["O", 0.927, 0.2422, 0.8278], ["B", 0.3975, 0.3696, 0.6913], ["O", 0.3496, 0.6854, 0.6115], ["O", 0.0267, 0.169, 0.9381], ["B", 0.4434, 0.8336, 0.739], ["O", 0.1839, 0.8108, 0.7879], ["O", 0.399, 0.9989, 0.8565], ["B", 0.5062, 0.1251, 0.9496], ["O", 0.1767, 0.265, 0.8601], ["Ga", 0.8005, 0.294, 0.8349], ["O", 0.3548, 0.3555, 0.6648], ["O", 0.4652, 0.5539, 0.6177], ["O", 0.2232, 0.8265, 0.9615], ["Ga", 0.3113, 0.4575, 0.6435], ["O", 0.9495, 0.723, 0.9171], ["B", 0.7263, 0.5142, 0.6345], ["O", 0.0542, 0.9855, 0.7551], ["B", 0.3283, 0.6927, 0.6568], ["O", 0.536, 0.1928, 0.7205], ["Ga", 0.6325, 0.1041, 0.7168], ["O", 0.4434, 0.8126, 0.8618], ["B", 0.8981, 0.3378, 0.949], ["O", 0.6088, 0.8158, 0.6137], ["B", 0.2595, 0.0937, 0.6366], ["O", 0.899, 0.072, 0.7425], ["B", 0.3727, 0.4481, 0.7372], ["O", 0.7181, 0.989, 0.6448], ["O", 0.8419, 0.7144, 0.8524], ["Ga", 0.1949, 0.2041, 0.8274], ["B", 0.9368, 0.3429, 0.8952], ["O", 0.6996, 0.6643, 0.6966], ["O", 0.9588, 0.1116, 0.6185], ["O", 0.5311, 0.6683, 0.8759], ["O", 0.4883, 0.3385, 0.9101], ["O", 0.1777, 0.8133, 0.6207], ["B", 0.5435, 0.7759, 0.859], ["O", 0.8526, 0.8315, 0.7967], ["Ga", 0.6728, 0.5857, 0.7304], ["B", 0.9538, 0.7014, 0.8465], ["B", 0.8568, 0.1553, 0.7541], ["O", 0.8129, 0.6042, 0.7871], ["B", 0.3728, 0.8688, 0.8493], ["O", 0.4723, 0.988, 0.9609], ["O", 0.9919, 0.1045, 0.8897], ["O", 0.0458, 0.1614, 0.8009], ["B", 0.8181, 0.6233, 0.9112], ["O", 0.9821, 0.4646, 0.9608], ["Ga", 0.7398, 0.7509, 0.8291], ["B", 0.1679, 0.7943, 0.8158], ["B", 0.0948, 0.1805, 0.6268], ["O", 0.2208, 0.5544, 0.6604], ["B", 0.4716, 0.4706, 0.815], ["B", 0.4678, 0.686, 0.6229], ["B", 0.2631, 0.8784, 0.6453], ["O", 0.458, 0.7012, 0.6528], ["O", 0.0429, 0.7722, 0.8255], ["O", 0.9802, 0.5992, 0.6086], ["B", 0.0759, 0.2355, 0.8786], ["O", 0.278, 0.4643, 0.7535], ["O", 0.8824, 0.8415, 0.606], ["B", 0.7574, 0.6993, 0.6724], ["O", 0.3197, 0.812, 0.6594], ["B", 0.259, 0.7733, 0.7713], ["B", 0.9422, 0.1953, 0.8035], ["B", 0.8422, 0.4972, 0.791], ["B", 0.879, 0.5061, 0.8766], ["O", 0.5612, 0.9258, 0.7263], ["B", 0.3508, 0.8506, 0.9585], ["O", 0.8009, 0.2172, 0.7365], ["O", 0.3625, 0.8707, 0.7547], ["O", 0.1393, 0.1032, 0.6414], ["O", 0.9026, 0.4613, 0.7708], ["B", 0.6116, 0.9383, 0.6247], ["O", 0.8104, 0.695, 0.9659], ["O", 0.8827, 0.3314, 0.9204], ["O", 0.0536, 0.3411, 0.8882], ["O", 0.8073, 0.4376, 0.8163], ["O", 0.2563, 0.2636, 0.9217], ["O", 0.0015, 0.4885, 0.7087], ["Ga", 0.8515, 0.9292, 0.6334], ["O", 0.9307, 0.3553, 0.6484], ["O", 0.2288, 0.6362, 0.7714], ["B", 0.4842, 0.6337, 0.9022], ["O", 0.7901, 0.5124, 0.8944], ["O", 0.6289, 0.1477, 0.8404], ["Ga", 0.8723, 0.4179, 0.7351], ["O", 0.692, 0.5054, 0.6069], ["O", 0.8553, 0.0572, 0.6848], ["O", 0.3594, 0.358, 0.814], ["O", 0.8572, 0.1812, 0.7813], ["O", 0.2672, 0.7879, 0.8315], ["O", 0.5855, 0.5849, 0.8151], ["O", 0.848, 0.8525, 0.668], ["O", 0.2782, 0.0017, 0.6531], ["O", 0.6261, 0.8069, 0.9635], ["B", 0.3861, 0.3699, 0.9142], ["O", 0.9541, 0.9443, 0.7112], ["Ga", 0.0245, 0.5015, 0.6726], ["B", 0.1656, 0.2629, 0.9411], ["O", 0.5183, 0.3686, 0.6964], ["O", 0.4956, 0.1295, 0.9221], ["B", 0.5139, 0.7624, 0.9477], ["O", 0.3825, 0.7418, 0.9603], ["O", 0.8133, 0.2179, 0.9633], ["O", 0.7818, 0.7348, 0.7517], ["O", 0.0764, 0.9575, 0.9681], ["O", 0.7576, 0.4216, 0.6464], ["O", 0.1795, 0.3187, 0.6182], ["B", 0.5247, 0.1212, 0.8578], ["B", 0.5043, 0.2289, 0.903], ["O", 0.6469, 0.8357, 0.8403], ["O", 0.8675, 0.3729, 0.8733], ["O", 0.6989, 0.6112, 0.9237], ["O", 0.5461, 0.9996, 0.6148], ["B", 0.6844, 0.6072, 0.9516], ["O", 0.323, 0.388, 0.7117], ["O", 0.216, 0.3476, 0.9634], ["B", 0.3001, 0.5964, 0.754], ["B", 0.8257, 0.3563, 0.6344], ["B", 0.8852, 0.9537, 0.69], ["O", 0.7127, 0.4357, 0.7248], ["O", 0.5388, 0.2267, 0.9683], ["O", 0.5082, 0.7391, 0.9206]]}, "structure_after_r2scan": {"lattice_angstrom": [[9.567, 5.524, 0.0], [-9.567, 5.524, 0.0], [0.0, 0.0, 48.533]], "sites_fractional": [["Ga", 0.9984, 0.51, 0.5768], ["Ga", 0.1689, 0.8298, 0.5779], ["Ga", 0.9844, 0.9839, 0.5786], ["Ga", 0.1671, 0.3306, 0.5784], ["Ga", 0.334, 0.6651, 0.5748], ["Ga", 0.3349, 0.1657, 0.5785], ["Ga", 0.5029, 0.5025, 0.5809], ["Ga", 0.6622, 0.8313, 0.5746], ["Ga", 0.5046, 0.9995, 0.5774], ["Ga", 0.6779, 0.3458, 0.5811], ["Ga", 0.83, 0.6655, 0.581], ["Ga", 0.8286, 0.1838, 0.5792], ["N", 0.1702, 0.6682, 0.5638], ["N", 0.335, 0.9975, 0.5662], ["N", 0.1601, 0.1582, 0.5667], ["N", 0.3321, 0.4939, 0.5648], ["N", 0.499, 0.8339, 0.5625], ["N", 0.5004, 0.3347, 0.5669], ["N", 0.6649, 0.6661, 0.565], ["N", 0.8281, 0.0075, 0.5663], ["N", 0.6611, 0.1697, 0.564], ["N", 0.8337, 0.5038, 0.563], ["N", 0.0055, 0.8294, 0.5642], ["N", 0.0039, 0.3399, 0.5668], ["Ga", 0.1667, 0.6672, 0.524], ["Ga", 0.3335, 0.9993, 0.5251], ["Ga", 0.1658, 0.165, 0.5255], ["Ga", 0.3338, 0.4985, 0.5247], ["Ga", 0.4999, 0.8342, 0.5233], ["Ga", 0.5014, 0.3344, 0.526], ["Ga", 0.6666, 0.6651, 0.5248], ["Ga", 0.833, 0.002, 0.525], ["Ga", 0.6658, 0.1678, 0.5246], ["Ga", 0.8323, 0.5003, 0.5243], ["Ga", 0.0003, 0.8317, 0.5247], ["Ga", 0.0006, 0.3344, 0.5252], ["N", 0.0, 0.5, 0.5114], ["N", 0.1667, 0.8333, 0.5114], ["N", 0.0, 0.0, 0.5114], ["N", 0.1667, 0.3333, 0.5114], ["N", 0.3333, 0.6667, 0.5114], ["N", 0.3333, 0.1667, 0.5114], ["N", 0.5, 0.5, 0.5114], ["N", 0.6667, 0.8333, 0.5114], ["N", 0.5, 0.0, 0.5114], ["N", 0.6667, 0.3333, 0.5114], ["N", 0.8333, 0.6667, 0.5114], ["N", 0.8333, 0.1667, 0.5114], ["Ga", 0.0, 0.5, 0.4711], ["Ga", 0.1667, 0.8333, 0.4711], ["Ga", 0.0, 0.0, 0.4711], ["Ga", 0.1667, 0.3333, 0.4711], ["Ga", 0.3333, 0.6667, 0.4711], ["Ga", 0.3333, 0.1667, 0.4711], ["Ga", 0.5, 0.5, 0.4711], ["Ga", 0.6667, 0.8333, 0.4711], ["Ga", 0.5, 0.0, 0.4711], ["Ga", 0.6667, 0.3333, 0.4711], ["Ga", 0.8333, 0.6667, 0.4711], ["Ga", 0.8333, 0.1667, 0.4711], ["N", 0.1667, 0.6667, 0.4579], ["N", 0.3333, 1.0, 0.4579], ["N", 0.1667, 0.1667, 0.4579], ["N", 0.3333, 0.5, 0.4579], ["N", 0.5, 0.8333, 0.4579], ["N", 0.5, 0.3333, 0.4579], ["N", 0.6667, 0.6667, 0.4579], ["N", 0.8333, 1.0, 0.4579], ["N", 0.6667, 0.1667, 0.4579], ["N", 0.8333, 0.5, 0.4579], ["N", 0.0, 0.8333, 0.4579], ["N", 1.0, 0.3333, 0.4579], ["Ga", 0.1667, 0.6667, 0.4176], ["Ga", 0.3333, 1.0, 0.4176], ["Ga", 0.1667, 0.1667, 0.4176], ["Ga", 0.3333, 0.5, 0.4176], ["Ga", 0.5, 0.8333, 0.4176], ["Ga", 0.5, 0.3333, 0.4176], ["Ga", 0.6667, 0.6667, 0.4176], ["Ga", 0.8333, 1.0, 0.4176], ["Ga", 0.6667, 0.1667, 0.4176], ["Ga", 0.8333, 0.5, 0.4176], ["Ga", 0.0, 0.8333, 0.4176], ["Ga", 1.0, 0.3333, 0.4176], ["N", 0.0, 0.5, 0.4044], ["N", 0.1667, 0.8333, 0.4044], ["N", 0.0, 0.0, 0.4044], ["N", 0.1667, 0.3333, 0.4044], ["N", 0.3333, 0.6667, 0.4044], ["N", 0.3333, 0.1667, 0.4044], ["N", 0.5, 0.5, 0.4044], ["N", 0.6667, 0.8333, 0.4044], ["N", 0.5, 0.0, 0.4044], ["N", 0.6667, 0.3333, 0.4044], ["N", 0.8333, 0.6667, 0.4044], ["N", 0.8333, 0.1667, 0.4044], ["Ga", 0.0, 0.5, 0.3641], ["Ga", 0.1667, 0.8333, 0.3641], ["Ga", 0.0, 0.0, 0.3641], ["Ga", 0.1667, 0.3333, 0.3641], ["Ga", 0.3333, 0.6667, 0.3641], ["Ga", 0.3333, 0.1667, 0.3641], ["Ga", 0.5, 0.5, 0.3641], ["Ga", 0.6667, 0.8333, 0.3641], ["Ga", 0.5, 0.0, 0.3641], ["Ga", 0.6667, 0.3333, 0.3641], ["Ga", 0.8333, 0.6667, 0.3641], ["Ga", 0.8333, 0.1667, 0.3641], ["N", 0.1667, 0.6667, 0.3509], ["N", 0.3333, 1.0, 0.3509], ["N", 0.1667, 0.1667, 0.3509], ["N", 0.3333, 0.5, 0.3509], ["N", 0.5, 0.8333, 0.3509], ["N", 0.5, 0.3333, 0.3509], ["N", 0.6667, 0.6667, 0.3509], ["N", 0.8333, 1.0, 0.3509], ["N", 0.6667, 0.1667, 0.3509], ["N", 0.8333, 0.5, 0.3509], ["N", 0.0, 0.8333, 0.3509], ["N", 1.0, 0.3333, 0.3509], ["H", 0.3333, 1.0, 0.3299], ["H", 0.1667, 0.1667, 0.3299], ["H", 0.3333, 0.5, 0.3299], ["H", 0.5, 0.8333, 0.3299], ["H", 0.6667, 0.6667, 0.3299], ["H", 0.6667, 0.1667, 0.3299], ["H", 0.8333, 0.5, 0.3299], ["H", 0.0, 0.8333, 0.3299], ["H", 1.0, 0.3333, 0.3299], ["Ga", 0.9988, 0.4959, 0.9979], ["Ga", 0.1607, 0.8422, 0.996], ["Ga", 0.0092, 0.9963, 0.9991], ["Ga", 0.1726, 0.3364, 0.9995], ["Ga", 0.3336, 0.6707, 0.0009], ["Ga", 0.3438, 0.172, 0.0018], ["Ga", 0.5091, 0.5072, 0.9996], ["Ga", 0.6661, 0.8335, 0.0005], ["Ga", 0.5001, 0.0029, 0.0024], ["Ga", 0.6528, 0.3218, 0.9998], ["Ga", 0.83, 0.666, 0.0032], ["Ga", 0.8369, 0.174, 0.9983], ["N", 0.1635, 0.6674, 0.0114], ["N", 0.3305, 0.9995, 0.013], ["N", 0.1723, 0.1679, 0.0125], ["N", 0.3403, 0.5073, 0.0122], ["N", 0.4999, 0.8369, 0.014], ["N", 0.5005, 0.34, 0.0148], ["N", 0.6672, 0.6717, 0.0154], ["N", 0.8393, 0.0037, 0.0101], ["N", 0.667, 0.1651, 0.0139], ["N", 0.8264, 0.4916, 0.0113], ["N", 0.9979, 0.8269, 0.0153], ["N", 0.0056, 0.3339, 0.0131], ["Ga", 0.1653, 0.6669, 0.0521], ["Ga", 0.3315, 0.9987, 0.0535], ["Ga", 0.1671, 0.1669, 0.0531], ["Ga", 0.3348, 0.5012, 0.053], ["Ga", 0.5001, 0.8335, 0.054], ["Ga", 0.5003, 0.3348, 0.0543], ["Ga", 0.6663, 0.6671, 0.0544], ["Ga", 0.8348, 0.0009, 0.0521], ["Ga", 0.6673, 0.1667, 0.0538], ["Ga", 0.8326, 0.4982, 0.0527], ["Ga", 0.0007, 0.8327, 0.0542], ["Ga", 0.0009, 0.3336, 0.053], ["N", 0.0, 0.5, 0.0667], ["N", 0.1667, 0.8333, 0.0667], ["N", 0.0, 0.0, 0.0667], ["N", 0.1667, 0.3333, 0.0667], ["N", 0.3333, 0.6667, 0.0667], ["N", 0.3333, 0.1667, 0.0667], ["N", 0.5, 0.5, 0.0667], ["N", 0.6667, 0.8333, 0.0667], ["N", 0.5, 0.0, 0.0667], ["N", 0.6667, 0.3333, 0.0667], ["N", 0.8333, 0.6667, 0.0667], ["N", 0.8333, 0.1667, 0.0667], ["Ga", 0.0, 0.5, 0.107], ["Ga", 0.1667, 0.8333, 0.107], ["Ga", 0.0, 0.0, 0.107], ["Ga", 0.1667, 0.3333, 0.107], ["Ga", 0.3333, 0.6667, 0.107], ["Ga", 0.3333, 0.1667, 0.107], ["Ga", 0.5, 0.5, 0.107], ["Ga", 0.6667, 0.8333, 0.107], ["Ga", 0.5, 0.0, 0.107], ["Ga", 0.6667, 0.3333, 0.107], ["Ga", 0.8333, 0.6667, 0.107], ["Ga", 0.8333, 0.1667, 0.107], ["N", 0.1667, 0.6667, 0.1202], ["N", 0.3333, 1.0, 0.1202], ["N", 0.1667, 0.1667, 0.1202], ["N", 0.3333, 0.5, 0.1202], ["N", 0.5, 0.8333, 0.1202], ["N", 0.5, 0.3333, 0.1202], ["N", 0.6667, 0.6667, 0.1202], ["N", 0.8333, 1.0, 0.1202], ["N", 0.6667, 0.1667, 0.1202], ["N", 0.8333, 0.5, 0.1202], ["N", 0.0, 0.8333, 0.1202], ["N", 1.0, 0.3333, 0.1202], ["Ga", 0.1667, 0.6667, 0.1605], ["Ga", 0.3333, 1.0, 0.1605], ["Ga", 0.1667, 0.1667, 0.1605], ["Ga", 0.3333, 0.5, 0.1605], ["Ga", 0.5, 0.8333, 0.1605], ["Ga", 0.5, 0.3333, 0.1605], ["Ga", 0.6667, 0.6667, 0.1605], ["Ga", 0.8333, 1.0, 0.1605], ["Ga", 0.6667, 0.1667, 0.1605], ["Ga", 0.8333, 0.5, 0.1605], ["Ga", 0.0, 0.8333, 0.1605], ["Ga", 1.0, 0.3333, 0.1605], ["N", 0.0, 0.5, 0.1737], ["N", 0.1667, 0.8333, 0.1737], ["N", 0.0, 0.0, 0.1737], ["N", 0.1667, 0.3333, 0.1737], ["N", 0.3333, 0.6667, 0.1737], ["N", 0.3333, 0.1667, 0.1737], ["N", 0.5, 0.5, 0.1737], ["N", 0.6667, 0.8333, 0.1737], ["N", 0.5, 0.0, 0.1737], ["N", 0.6667, 0.3333, 0.1737], ["N", 0.8333, 0.6667, 0.1737], ["N", 0.8333, 0.1667, 0.1737], ["Ga", 0.0, 0.5, 0.2141], ["Ga", 0.1667, 0.8333, 0.2141], ["Ga", 0.0, 0.0, 0.2141], ["Ga", 0.1667, 0.3333, 0.2141], ["Ga", 0.3333, 0.6667, 0.2141], ["Ga", 0.3333, 0.1667, 0.2141], ["Ga", 0.5, 0.5, 0.2141], ["Ga", 0.6667, 0.8333, 0.2141], ["Ga", 0.5, 0.0, 0.2141], ["Ga", 0.6667, 0.3333, 0.2141], ["Ga", 0.8333, 0.6667, 0.2141], ["Ga", 0.8333, 0.1667, 0.2141], ["N", 0.1667, 0.6667, 0.2272], ["N", 0.3333, 1.0, 0.2272], ["N", 0.1667, 0.1667, 0.2272], ["N", 0.3333, 0.5, 0.2272], ["N", 0.5, 0.8333, 0.2272], ["N", 0.5, 0.3333, 0.2272], ["N", 0.6667, 0.6667, 0.2272], ["N", 0.8333, 1.0, 0.2272], ["N", 0.6667, 0.1667, 0.2272], ["N", 0.8333, 0.5, 0.2272], ["N", 0.0, 0.8333, 0.2272], ["N", 1.0, 0.3333, 0.2272], ["H", 0.3333, 1.0, 0.2483], ["H", 0.1667, 0.1667, 0.2483], ["H", 0.3333, 0.5, 0.2483], ["H", 0.5, 0.8333, 0.2483], ["H", 0.6667, 0.6667, 0.2483], ["H", 0.6667, 0.1667, 0.2483], ["H", 0.8333, 0.5, 0.2483], ["H", 0.0, 0.8333, 0.2483], ["H", 1.0, 0.3333, 0.2483], ["O", 0.5544, 0.2209, 0.8778], ["O", 0.7436, 0.6204, 0.6492], ["Ga", 0.9598, 0.8427, 0.9423], ["O", 0.5205, 0.4822, 0.7472], ["O", 0.7895, 0.2919, 0.6083], ["O", 0.0433, 0.6525, 0.657], ["B", 0.0643, 0.6765, 0.6301], ["B", 0.7593, 0.0594, 0.671], ["B", 0.839, 0.7116, 0.779], ["O", 0.4121, 0.5008, 0.9116], ["O", 0.2025, 0.0435, 0.816], ["O", 0.6854, 0.1117, 0.6806], ["O", 0.4229, 0.6852, 0.7381], ["B", 0.5914, 0.3096, 0.715], ["Ga", 0.0613, 0.9877, 0.792], ["O", 0.8835, 0.9389, 0.9279], ["O", 0.3521, 0.1591, 0.6157], ["B", 0.9738, 0.0697, 0.9196], ["O", 0.5754, 0.5133, 0.9646], ["B", 0.9767, 0.9919, 0.7385], ["O", 0.9905, 0.6015, 0.8609], ["O", 0.937, 0.2278, 0.8296], ["B", 0.411, 0.3642, 0.692], ["O", 0.3543, 0.6854, 0.6117], ["O", 0.0376, 0.1724, 0.9403], ["B", 0.4668, 0.8258, 0.7398], ["O", 0.2174, 0.8143, 0.7899], ["O", 0.4087, 0.9949, 0.8603], ["B", 0.4946, 0.1172, 0.9504], ["O", 0.1898, 0.2526, 0.8619], ["Ga", 0.8074, 0.2766, 0.8361], ["O", 0.3726, 0.3582, 0.6652], ["O", 0.4679, 0.5506, 0.6175], ["O", 0.2239, 0.8189, 0.9614], ["Ga", 0.3197, 0.4539, 0.6445], ["O", 0.9595, 0.7243, 0.9166], ["B", 0.7296, 0.5063, 0.635], ["O", 0.0689, 0.9844, 0.7549], ["B", 0.3319, 0.6869, 0.6574], ["O", 0.5428, 0.1773, 0.7224], ["Ga", 0.6441, 0.0944, 0.7178], ["O", 0.4709, 0.8208, 0.8639], ["B", 0.9043, 0.3388, 0.9489], ["O", 0.6125, 0.8134, 0.6141], ["B", 0.2713, 0.0941, 0.6375], ["O", 0.8964, 0.0517, 0.7445], ["B", 0.3907, 0.4421, 0.7383], ["O", 0.7278, 0.9902, 0.6446], ["O", 0.8634, 0.7177, 0.8527], ["Ga", 0.2121, 0.2008, 0.8285], ["B", 0.9484, 0.3383, 0.8951], ["O", 0.7069, 0.6518, 0.6974], ["O", 0.9726, 0.0976, 0.6179], ["O", 0.5473, 0.6661, 0.8766], ["O", 0.4958, 0.3405, 0.909], ["O", 0.1806, 0.8102, 0.6216], ["B", 0.5658, 0.7782, 0.8602], ["O", 0.8712, 0.8298, 0.7964], ["Ga", 0.6901, 0.5737, 0.7312], ["B", 0.9731, 0.7009, 0.8469], ["B", 0.867, 0.1463, 0.7555], ["O", 0.831, 0.6018, 0.7928], ["B", 0.3914, 0.8685, 0.8521], ["O", 0.4713, 0.9831, 0.9607], ["O", 0.0058, 0.0992, 0.8924], ["O", 0.0645, 0.1609, 0.8016], ["B", 0.8291, 0.6216, 0.9108], ["O", 0.9887, 0.4657, 0.9608], ["Ga", 0.7593, 0.7506, 0.8291], ["B", 0.1924, 0.794, 0.8177], ["B", 0.106, 0.1755, 0.6278], ["O", 0.2251, 0.5483, 0.6606], ["B", 0.4892, 0.4733, 0.8164], ["B", 0.4704, 0.6826, 0.6232], ["B", 0.27, 0.8751, 0.6456], ["O", 0.4613, 0.6947, 0.6531], ["O", 0.0664, 0.7723, 0.8265], ["O", 0.9855, 0.5934, 0.6094], ["B", 0.0881, 0.2272, 0.8799], ["O", 0.2982, 0.4582, 0.7554], ["O", 0.8789, 0.8316, 0.6061], ["B", 0.7623, 0.6896, 0.6732], ["O", 0.324, 0.8061, 0.6595], ["B", 0.2903, 0.7732, 0.7737], ["B", 0.9578, 0.19, 0.8048], ["B", 0.8511, 0.4868, 0.7924], ["B", 0.8898, 0.5005, 0.8763], ["O", 0.5793, 0.9147, 0.7251], ["B", 0.3517, 0.8443, 0.9582], ["O", 0.8127, 0.2082, 0.7375], ["O", 0.3942, 0.868, 0.7568], ["O", 0.1539, 0.1058, 0.6437], ["O", 0.914, 0.4644, 0.7706], ["B", 0.6183, 0.9375, 0.625], ["O", 0.8203, 0.6929, 0.9658], ["O", 0.8979, 0.3294, 0.9205], ["O", 0.0631, 0.3334, 0.8878], ["O", 0.8078, 0.4115, 0.816], ["O", 0.2658, 0.2645, 0.9228], ["O", 0.0091, 0.4766, 0.709], ["Ga", 0.8521, 0.9189, 0.6341], ["O", 0.9354, 0.3483, 0.6483], ["O", 0.2577, 0.6351, 0.7741], ["B", 0.4944, 0.6338, 0.9025], ["O", 0.8033, 0.5102, 0.8943], ["O", 0.6389, 0.1298, 0.8434], ["Ga", 0.8815, 0.4074, 0.7358], ["O", 0.6933, 0.4972, 0.6075], ["O", 0.8678, 0.0545, 0.6843], ["O", 0.3786, 0.3576, 0.8167], ["O", 0.8759, 0.1812, 0.7824], ["O", 0.2885, 0.7863, 0.8341], ["O", 0.5989, 0.5896, 0.815], ["O", 0.8499, 0.8438, 0.6687], ["O", 0.2922, 0.0014, 0.6532], ["O", 0.6277, 0.7977, 0.9639], ["B", 0.3942, 0.3712, 0.9144], ["O", 0.9597, 0.9371, 0.7116], ["Ga", 0.0294, 0.4934, 0.673], ["B", 0.1772, 0.2675, 0.9422], ["O", 0.5235, 0.3489, 0.6969], ["O", 0.4989, 0.1318, 0.9232], ["B", 0.5177, 0.7585, 0.9477], ["O", 0.3864, 0.7381, 0.9601], ["O", 0.812, 0.2215, 0.9635], ["O", 0.8114, 0.7161, 0.7523], ["O", 0.086, 0.9545, 0.9688], ["O", 0.7615, 0.4139, 0.6468], ["O", 0.1847, 0.3144, 0.6192], ["B", 0.5372, 0.1142, 0.8605], ["B", 0.5138, 0.2311, 0.9033], ["O", 0.6701, 0.8378, 0.8416], ["O", 0.8772, 0.3662, 0.8734], ["O", 0.7087, 0.6062, 0.9237], ["O", 0.5538, 0.9992, 0.6148], ["B", 0.695, 0.6035, 0.9515], ["O", 0.3395, 0.3866, 0.7125], ["O", 0.2288, 0.3552, 0.964], ["B", 0.3236, 0.5913, 0.7562], ["B", 0.8297, 0.3495, 0.6346], ["B", 0.8921, 0.9479, 0.6903], ["O", 0.7213, 0.4202, 0.7247], ["O", 0.5082, 0.2086, 0.9708], ["O", 0.515, 0.7396, 0.9205]]}, "definitions": "The barrier for holes is the channel's valence edge less the insulator's, and that for electrons is the insulator's conduction edge less the channel's. By our own rule, the glass's valence edge passes over one filled level for every 20 anions, which in oxides usually puts it 0.2 to 0.7 eV under the highest, and with nitrogen can put it further. Its conduction edge passes over up to as many empty levels that are spread over fewer than ten atoms.", "run_times": ["r²SCAN and HSE06 on the channel's crystal (4 atoms): 11 s on 16 vCPUs (Intel Xeon).", "melt, quench and vibrations of the glass with PET-MAD, 6 runs (125 atoms): 2,981 to 3,086 s each on 4 vCPUs (AMD EPYC).", "r²SCAN relaxation of the glass in the DFT code, 6 runs (125 atoms): 548 to 1,232 s each on 16 vCPUs (AMD EPYC, Intel Xeon).", "levels of the glass in the DFT code, once with HSE06 and twice with dielectric-dependent PBE0, 6 runs (125 atoms): 271 to 444 s each on 16 vCPUs (AMD EPYC).", "melt and quench of the insulator on the channel with PET-MAD, 10 runs (312 atoms): 789 to 1,747 s each on 16 vCPUs (AMD EPYC, Intel Xeon).", "r²SCAN relaxation of the stack in the DFT code, 10 runs (402 atoms): 391 to 982 s each on 16 vCPUs (AMD EPYC, Intel Xeon)."]}